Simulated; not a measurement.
{"formula": "Mg3(AsO4)2", "space_group": "P2_1/c", "property": "Bader charges", "method": {"name": "r²SCAN, with Bader's analysis of the density", "program": "our DFT code", "known_error": "In our tests on over 100 crystals, our DFT code's and VASP's mean charges of an element differed by 0.01 e in the median, and by about 0.3 e at most, in perchlorates, where our DFT code's match a calculation with all the electrons."}, "notes": ["A Bader charge is not an oxidation state: in a salt it's usually smaller, and in an alloy it also counts how the atoms share the space.", "Our own script averages the atoms' charges, and gives any maximum of the density on a bond between two like atoms of a non-metal or metalloid to those atoms.", "The remaining notes are on the crystal's structure and ground state.", "The gap in r²SCAN is typically 20 to 30% too narrow, by our tests."], "caution": "The crystal's structure or ground state is in some doubt; see the notes after the results.", "values": {"mean_charges_e": {"Mg": 1.77, "As": 2.86, "O": -1.38}, "mean_basin_volumes_Å3": {"Mg": 5.0, "As": 7.7, "O": 17.3}}, "structure": {"cell": {"a": 5.313, "b": 8.326, "c": 9.012, "beta": 120.39}, "sites": [["Mg", "2a", 0, 0, 0], ["Mg", "4e", 0.0028, 0.1428, 0.6033], ["As", "4e", 0.349, 0.6961, 0.3054], ["O", "4e", 0.1727, 0.6244, 0.7413], ["O", "4e", 0.2014, 0.5654, 0.1403], ["O", "4e", 0.2652, 0.6474, 0.4573], ["O", "4e", 0.2899, 0.199, 0.115]], "relaxed_in": "r²SCAN", "starting_structure": "a calculated one from the Materials Project"}, "ground_state": {"method": "r²SCAN", "program": "our DFT code", "energy_above_hull_meV_per_atom": 7, "magnetic_order": "none"}, "notes_on_the_results": {"notes": ["The remaining notes are on the crystal's structure and ground state.", "The crystal lies 7 meV per atom above another structure of this formula, one from the Materials Project in space group I-4."]}, "run_times": {"this_property": ["Our DFT code, r²SCAN single point with Bader charges (26 atoms, 112 k-points): 13 s on 16 vCPUs (AMD EPYC)."]}}